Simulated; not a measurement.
{"formula": "K2HfS3", "space_group": "Cmcm", "property": "effective masses", "method": {"name": "r²SCAN+rVV10 without spin–orbit coupling or phonons, as the bare bands' conductivity masses, averaged over each edge's carriers at 300 K", "program": "The DFT code and BoltzTraP2 26.3.1", "known_error": "In our tests against HSE06 with spin–orbit coupling, r²SCAN's mean masses were 8% off for the electrons of 12 semiconductors and 13% off for the holes of nine, which were mostly too light."}, "notes": ["A carrier's mass is the harmonic mean over directions.", "The distance to the next band is the least at one k-point, among the states within 0.1 eV of the edge.", "Coordinates of k are in the reciprocal axes of the conventional cell.", "The remaining notes are on the crystal's structure and ground state.", "The gap in r²SCAN+rVV10 is typically 20 to 30% too narrow, by our tests."], "values": {"electron_mass_mₑ": 0.68, "electron_masses_by_direction_mₑ": {"along c": 0.28, "along a": 1.6, "along b": 4.7}, "electron_density_of_states_mass_mₑ": 1.1, "effective_density_of_conduction_states_at_300_K_per_cm3": 3.1e+19, "conduction_bottom_at": "zone-boundary point k = (1, 0, 0)", "distance_to_the_next_conduction_band_eV": 1.09, "hole_mass_mₑ": 0.88, "hole_masses_by_direction_mₑ": {"along c": 0.47, "along b": 0.81, "along a": 19}, "hole_density_of_states_mass_mₑ": 1.6, "effective_density_of_valence_states_at_300_K_per_cm3": 5.1e+19, "valence_top_at": "zone-boundary point k = (1, 0, 0)", "distance_to_the_next_valence_band_eV": 0.2}, "structure": {"cell": {"a": 11.838, "b": 8.383, "c": 6.769}, "sites": [["K", "8g", 0.1607, 0.1646, 0.25], ["Hf", "4c", 0, 0.5875, 0.25], ["S", "4c", 0, 0.8642, 0.25], ["S", "8e", 0.3563, 0, 0]], "relaxed_in": "r²SCAN+rVV10", "starting_structure": "a calculated one from the Open Quantum Materials Database"}, "ground_state": {"method": "r²SCAN+rVV10", "program": "dft", "energy_above_hull_meV_per_atom": 20, "magnetic_order": "none"}, "notes_on_the_results": {"notes": ["The remaining notes are on the crystal's structure and ground state.", "The crystal lies 20 meV per atom above another structure of this formula, one built by analogy with a form of K₂HfO₃, in space group P6_3/mcm."]}, "run_times": {"this_property": ["r²SCAN+rVV10 single point with band energies, 6 runs (12 atoms, 36 k-points): from 8 s (bands at 132 k-points) to 41 s (bands at 250 k-points) on 16 vCPUs (Intel Xeon), summing to 1.8 min.", "BoltzTraP2, band interpolation and Boltzmann transport (12 atoms, 4 bands, 571 irreducible k-points): 9 s on 4 vCPUs (AMD EPYC).", "Together these used 29 vCPU-minutes."]}}